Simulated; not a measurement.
{"formula": "C10H8N2S2", "space_group": "C222_1", "property": "orbital make-up of the electronic states", "method": {"name": "r²SCAN+rVV10, with Löwdin's projections of the states", "program": "our DFT code", "known_error": "In our tests on 61 crystals, our DFT code and VASP agreed within 0.05 eV on a centre and 1 point on a share nine times in ten, but another choice of orbitals often changes a share by 10 to 60% of itself, and typically moves a centre by 0.1 eV, or by 0.3 for an early metal's d and 0.7 for a metal's p."}, "notes": ["Our DFT code projects the states on free atoms' orbitals, made orthogonal by Löwdin's method, and our own script averages over energy, so counts and shares are approximate.", "A shell's centre is the mean energy of the middle 80% of its filled states, over all its element's atoms, and its marks are the means around their 10% and 90% points. Its count includes its share of the bonds, so a formally empty shell has one too.", "What a shell has below the lowest energy that is counted, as in the 2s bands of N, O and F, is left out, so its count can be short.", "Energies are from the valence-band top, and states are counted down to −12 eV. A shell may have gaps between its marks, so its centre is a mean and needn't be a level. Weight in a distant band can pull a mark far out, and the centre too.", "The shares of the highest filled and the lowest empty state are means over any states that are degenerate with them. Those within 0.3 eV can differ, since a flatter band nearby can outweigh that state.", "The rest of the states lies in shells that aren't named, such as most elements' outer s, or in no orbital, as between the atoms.", "The remaining notes are on the crystal's structure and ground state.", "In a crystal of molecules, the gap in r²SCAN+rVV10 was typically 35 to 45% narrower than by G₀W₀ in our tests."], "structure": {"cell": {"a": 6.485, "b": 8.425, "c": 17.229}, "sites": [["C", "8c", 0.004, 0.0121, 0.1277], ["C", "8c", 0.0307, 0.1279, 0.4282], ["C", "8c", 0.1205, 0.3999, 0.9189], ["C", "8c", 0.1378, 0.4825, 0.1372], ["C", "8c", 0.1653, 0.0616, 0.6614], ["H", "8c", 0.031, 0.3621, 0.5611], ["H", "8c", 0.0012, 0.4279, 0.1619], ["H", "8c", 0.0989, 0.1863, 0.0438], ["H", "8c", 0.1596, 0.0197, 0.856], ["N", "8c", 0.2184, 0.1734, 0.4512], ["S", "8c", 0.1501, 0.2124, 0.7331]], "relaxed_in": "r²SCAN+rVV10", "starting_structure": "a measured one from the Crystallography Open Database"}, "values": {"filled_shells": {"C 2p": {"electrons_per_atom": 2.8, "centre_eV": -4.62, "lower_mark_eV": -9.1, "upper_mark_eV": -0.7}, "H 1s": {"electrons_per_atom": 0.7, "centre_eV": -5.63, "lower_mark_eV": -9.8, "upper_mark_eV": -2.8}, "N 2p": {"electrons_per_atom": 3.6, "centre_eV": -3.05, "lower_mark_eV": -9.0, "upper_mark_eV": -0.2}, "S 3p": {"electrons_per_atom": 3.9, "centre_eV": -2.85, "lower_mark_eV": -6.6, "upper_mark_eV": -0.2}}, "shares_within_0.3_eV_of_the_valence_band_top_percent": {"N 2p": 31, "S 3p": 30, "C 2p": 28, "H 1s": 2, "the rest": 9}, "shares_within_0.3_eV_of_the_conduction_band_bottom_percent": {"C 2p": 45, "S 3p": 28, "N 2p": 13, "H 1s": 1, "the rest": 14}, "shares_of_the_highest_filled_state_percent": {"S 3p": 38, "N 2p": 28, "C 2p": 27, "H 1s": 1, "the rest": 7}, "shares_of_the_lowest_empty_state_percent": {"S 3p": 54, "C 2p": 23, "N 2p": 5, "H 1s": 1, "the rest": 18}}, "ground_state": {"method": "r²SCAN+rVV10", "program": "our DFT code", "energy_above_hull_meV_per_atom": 246, "magnetic_order": "none"}, "run_times": {"this_property": ["Our DFT code, r²SCAN+rVV10 single point with density of states (44 atoms, 75 k-points, 484-point k-mesh for the density of states): 76 s on 16 vCPUs (AMD EPYC)."]}}